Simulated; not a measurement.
{"formula": "BaInSi", "space_group": "Imma", "property": "orbital make-up of the electronic states", "method": {"name": "r²SCAN, with Löwdin's projections of the states", "program": "our DFT code", "known_error": "In our tests on 61 crystals, our DFT code and VASP agreed within 0.05 eV on a centre and 1 point on a share nine times in ten, but another choice of orbitals often changes a share by 10 to 60% of itself, and typically moves a centre by 0.1 eV, or by 0.3 for an early metal's d and 0.7 for a metal's p."}, "notes": ["Our DFT code projects the states on free atoms' orbitals, made orthogonal by Löwdin's method, and our own script averages over energy, so counts and shares are approximate.", "A shell's centre is the mean energy of the middle 80% of its filled states, over all its element's atoms, and its marks are the means around their 10% and 90% points. Its count includes its share of the bonds, so a formally empty shell has one too.", "Energies are from the Fermi level, and states are counted down to −17 eV. A shell may have gaps between its marks, so its centre is a mean and needn't be a level. Weight in a distant band can pull a mark far out, and the centre too.", "Densities of states are of both spins, and are converged to about 5%, except beside narrow peaks and in dips. Those at the Fermi level are averaged over about 0.1 eV, so beside a steep edge they take in its tail.", "The rest of the states lies in shells that aren't named, such as most elements' outer s, or in no orbital, as between the atoms. Most metals' empty p shells aren't projected on, so their neighbours' counts and shares take in part of that weight.", "The empty d shell of Ba is projected on for the shares, and not for the counts.", "The d shell of Ba is wide enough to take in part of the neighbours' states, so its weight at the Fermi level can be too high.", "These states are calculated without spin–orbit coupling, which would split Ba 5p and In 5p."], "structure": {"cell": {"a": 4.092, "b": 5.27, "c": 16.13}, "sites": [["Ba", "4e", 0, 0.25, 0.1413], ["In", "4e", 0, 0.25, 0.5436], ["Si", "4e", 0, 0.25, 0.71]], "relaxed_in": "r²SCAN", "starting_structure": "a calculated one from the Alexandria database"}, "values": {"filled_shells": {"Ba 5p": {"electrons_per_atom": 6.0, "centre_eV": -13.8, "lower_mark_eV": -14.1, "upper_mark_eV": -13.1}, "In 5s": {"electrons_per_atom": 1.3, "centre_eV": -5.65, "lower_mark_eV": -7.8, "upper_mark_eV": -2.1}, "In 5p": {"electrons_per_atom": 2.4, "centre_eV": -2.41, "lower_mark_eV": -8.1, "upper_mark_eV": -0.4}, "Si 3p": {"electrons_per_atom": 3.3, "centre_eV": -2.98, "lower_mark_eV": -7.6, "upper_mark_eV": -0.7}}, "states_at_the_fermi_level_per_eV_per_atom": 0.33, "mean_states_per_eV_per_atom_in_ranges_from_the_fermi_level": {"−1.5 to 0 eV": 0.44, "−0.3 to 0 eV": 0.45, "0 to 0.3 eV": 0.32, "0 to 1.5 eV": 0.46}, "shares_at_the_fermi_level_percent": {"Ba 5d": 38, "In 5p": 34, "Si 3p": 16, "In 5s": 4, "the rest": 8}, "states_at_the_fermi_level_per_eV_per_atom_of_its_element": {"Ba 5d": 0.37, "In 5s": 0.041, "In 5p": 0.33, "Si 3p": 0.16}}, "ground_state": {"method": "r²SCAN", "program": "our DFT code", "energy_above_hull_meV_per_atom": 53, "magnetic_order": "none"}, "notes_on_the_results": {"notes": ["Within 1.5 eV of the Fermi level the density of states, per eV and atom and averaged over about 0.1 eV, is highest (0.73) at +1.40 eV. Within 1.5 eV of the Fermi level it is lowest (0.21) at −1.25 eV."]}, "run_times": {"this_property": ["Our DFT code, r²SCAN single point with density of states, 2 runs (6 atoms, 9×9×9 k-mesh, 17×17×17 k-mesh for the density of states): 40 to 43 s each on 16 vCPUs (AMD EPYC).", "Of these, the runs added for the analysis of the shells (methods run: r²SCAN) used 11 vCPU-minutes.", "Of these, the runs added for the analysis of the Fermi level (methods run: r²SCAN) used 11 vCPU-minutes.", "A calculation may also rest on runs that weren't added for it."]}}